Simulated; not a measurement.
{"formula": "Li3BiMnO6", "space_group": "C2", "property": "magnetic ground state among collinear orders", "method": {"name": "r²SCAN+U (U = 1.7 eV on Mn)", "program": "dft", "known_error": "On oxides and halides with a U in our tests, it told rightly whether a magnet has a net moment or is an antiferromagnet in 158 of 184, missed measured ordered moments by 0.3 μB on average, and gave an order to 10 of 11 that really have none. Its competing phases and elements may have used any of our builds. Put on one zero, their energies agreed within 0.13 meV per atom in nine of ten, but about one magnetic run in fifty ended in another state."}, "notes": ["The moments are spins alone, and a site's is that within a sphere whose radius is about 0.4 of its atom's shortest bond.", "A label such as O3 counts that element's sites, in the structure's order.", "The values with spin–orbit coupling rest on a further run, with no atom moved and the spins started along c. All the others leave it out.", "In our tests on oxides, the gap in r²SCAN with a U missed measured ones by 0.5 eV on average, and was about as often too wide as too narrow."], "caution": "Some of these results are doubtful; see the notes after them.", "structure": {"cell": {"a": 5.106, "b": 9.308, "c": 5.124, "beta": 103.92}, "sites": [["Li", "2a", 0, 0, 0], ["Li", "2a", 0, 0.3381, 0], ["Li", "2b", 0, 0.2228, 0.5], ["Bi", "2b", 0, 0.5559, 0.5], ["Mn", "2b", 0, 0.8799, 0.5], ["O", "4c", 0.2096, 1.0223, 0.7232], ["O", "4c", 0.2149, 0.7307, 0.7056], ["O", "4c", 0.2549, 0.8929, 0.2777]], "relaxed_in": "r²SCAN+U (U = 1.7 eV on Mn)", "starting_structure": "a calculated one from the Open Quantum Materials Database"}, "values": {"magnetic_order": "antiferromagnetic", "kind_of_order_is_decided_in_this_method": true, "net_moment_μB_per_formula_unit": 0.0, "site_moments_μB": {"Mn": [2.63, -2.63], "O3": [0.03, -0.03]}, "with_spin_orbit": {"sizes_of_spin_moments_μB": {"Mn": 2.62}}, "without_it_on_the_same_k_points": {"sizes_of_spin_moments_μB": {"Mn": 2.62}}, "list_of_orders": [{"order": "the ground state's order (spins opposed in all of the Mn–Mn pairs at 5.11 Å, none at 5.12 Å and half at 5.31 Å)", "energy_meV_per_magnetic_atom": -8.4}, {"order": "spins opposed in all of the Mn–Mn pairs at 5.11 Å, all at 5.12 Å and half at 5.31 Å", "energy_meV_per_magnetic_atom": -7.9}, {"order": "spins opposed in none of the Mn–Mn pairs at 5.11 Å, none at 5.12 Å and all at 5.31 Å", "energy_meV_per_magnetic_atom": -6.9}, {"order": "spins opposed in none of the Mn–Mn pairs at 5.11 Å, all at 5.12 Å and all at 5.31 Å", "energy_meV_per_magnetic_atom": -6.7}, {"order": "parallel spins", "energy_meV_per_magnetic_atom": 0}]}, "ground_state": {"method": "r²SCAN+U", "program": "dft", "energy_above_hull_meV_per_atom": 66}, "notes_on_the_results": {"notes": ["By their coarse meshes of k-points, the list's energies can be several meV off.", "Spins are opposed in all of the Mn–Mn pairs at 5.11 Å and in none at 5.12 Å. The spins form alternating (110) layers, 4.4 Å apart.", "This is the lowest state found from seven collinear starts. The list's distances and energies, per Mn, are from rougher runs with fewer k-points, on the structure relaxed from parallel spins. With the full k-points, and relaxed only where that promised a gain, this state lies 8.5 meV per Mn below parallel spins. Relaxing this order promised next to no gain, so its structure is the one to which the parallel start relaxed. The list leaves out further states, from +0.5 up."]}}